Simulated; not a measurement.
{"material": "amorphous SiO₂/largely crystalline HfO₂ with an oxide layer of 75% Ga and 25% Ge", "family": "dipole layers between amorphous silica and largely crystalline hafnia", "design": {"dopant": "Ge", "codopant": "Ga", "share": 75}, "added_cations_1e14_per_cm2": {"Ga": 5.44, "Ge": 1.81}, "method": "Learned potentials made this structure. NEP89 quenched the two films, and PET-MAD relaxed them, and then, with every mass set to 25 u, melted the middle of the stack at 5000 K, held it at 3200 K for 4.5 ps, cooled it to 1400 K in 9 ps and then to 100 K, and relaxed it. r²SCAN at 500 eV (PAW, Γ point, dipole correction) then relaxed it for up to 12 steps, towards 0.12 eV/Å. Atoms tagged 0 stayed where the potentials put them, and those tagged 2 moved as one body. The undoped stacks' and crystalline oxides' values were calculated beforehand in the DFT code, with the same PAW files. A threshold shift is the vacuum step of a blank, which is the same stack with a layer of HfO₂, less this stack's.", "check_against_measurements": "This method missed its check: for six elements, differences between mean shifts were 0.32 V off, where 0.25 was allowed and predicting no change gives 0.44. That supports a large change's direction, and not its size. The other quantities are unchecked. No measured shift was compared for Ga. No measured shift was compared for Ge.", "limits": "There is no silicon channel, gate metal or fixed charge, and the layer was put at the interface by hand. The potentials have no explicit long-range electrostatics. PET-MAD's energies favour large dipoles more than r²SCAN's do, so it probably exaggerates differences between layers. The slab's free faces can set its gap. The melt's height is fixed by an assumed volume for each oxide, which the added thickness mostly repeats.", "note": "This is one small glass. Its step scatters from glass to glass by 0.6 to 1.2 V, depending on the layer, so only the mean of many is a prediction. A state's shares are as the DFT code divides it among the atoms, and another division would give other shares.", "zero_of_the_shifts": "The blank only adds HfO₂ to HfO₂, which should shift nothing, yet its vacuum step lies 0.26 ± 0.05 V from that of the stack with no layer, for an unknown cause. So the zero of these shifts is unsure by about that much, and those from the blank were mostly more negative than the measured ones.", "threshold_shift_of_all_cells_V": {"mean": 0.175, "standard_error": 0.072, "cells": 128, "mean_from_the_stack_with_no_layer": 0.44}, "r2SCAN": {"vacuum_step_hafnia_less_silica_eV": -1.215, "slab_gap_eV": 3.77, "highest_filled_state_shares": {"O": 0.95, "Si": 0.02, "Hf": 0.01, "Ga": 0.01, "Ge": 0.0}, "lowest_empty_state_shares": {"O": 0.54, "Si": 0.02, "Hf": 0.13, "Ga": 0.29, "Ge": 0.02}, "threshold_shift_V": -0.412, "largest_force_left_eV_per_angstrom": 0.045, "dopants": {"Ga": {"effective_coordination_number": 4.11, "oxygen_bond_angstrom": 1.882, "share_of_its_oxygens_on_Si": 0.35, "share_of_its_oxygens_on_Hf": 0.57}, "Ge": {"effective_coordination_number": 3.95, "oxygen_bond_angstrom": 1.752, "share_of_its_oxygens_on_Si": 0.25, "share_of_its_oxygens_on_Hf": 0.38}}, "Si_O_Si_bridges": 43, "oxygens_on_one_Si": 10, "O_O_bonds": 0}, "structure_from_the_learned_potentials": {"cell_angstrom": [10.5, 10.5, 29.0], "elements": "O O O Si O Si Si Si O O O O O O Si O Si Si O O O O O O Si O Si O O Si Si Si O Si O O O Si Si O O O O O O O O Si O O O Si O Si O O O O O O Si O Si O Si O Si O Si O Si O O O O O O O Hf O O O O O O Hf Hf Hf O Hf O Hf O O Hf O O O O O O O O O O Hf O O Hf O O O O Hf O Hf Hf O O O O Hf O Hf O O Hf O O O Hf Hf O O Hf Hf Hf Hf O Hf Hf O O Hf O Ga O Ga Ga Ga Ga O O O O Ge O O Ge O Ga O O O O", "tags": "101000111111111001111000110001010101111100111011101011100000001001110000112112112122122211111222121211211222112211112222212112211111212222212221111111111111111111111", "positions_angstrom": [[3.508, 8.569, 14.466], [4.009, 0.845, 5.878], [2.878, 8.464, 11.949], [4.506, 9.771, 5.993], [3.148, 3.468, 6.345], [2.521, 4.906, 6.942], [3.038, 4.982, 9.896], [9.144, 2.951, 9.32], [4.2, 0.957, 10.716], [9.34, 6.192, 10.958], [9.037, 2.157, 12.407], [1.088, 1.858, 12.471], [1.542, 5.535, 10.336], [1.436, 0.134, 15.581], [7.474, 2.327, 12.78], [4.399, 2.02, 8.238], [7.486, 9.611, 6.184], [4.125, 2.304, 9.83], [4.787, 2.709, 14.197], [2.897, 3.359, 10.111], [6.611, 1.142, 12.023], [7.993, 0.663, 6.043], [10.472, 0.589, 6.428], [8.596, 8.468, 5.77], [5.535, 0.153, 11.269], [6.731, 7.208, 11.289], [9.773, 7.464, 6.326], [3.448, 8.718, 5.282], [9.188, 4.302, 8.455], [3.74, 9.339, 13.064], [3.411, 1.947, 6.94], [8.338, 7.493, 11.312], [0.634, 7.739, 5.436], [0.319, 5.694, 11.383], [2.069, 1.305, 7.599], [6.817, 8.446, 15.012], [0.846, 6.764, 12.59], [2.098, 1.51, 16.249], [10.434, 2.752, 11.916], [6.928, 3.805, 12.291], [2.666, 6.396, 6.234], [0.243, 10.16, 8.823], [8.784, 8.562, 10.128], [5.306, 3.196, 10.366], [1.997, 2.474, 14.934], [9.349, 5.873, 6.253], [6.007, 9.873, 9.912], [1.283, 8.354, 12.013], [0.756, 8.221, 10.471], [8.902, 1.745, 8.321], [0.674, 9.414, 13.041], [9.834, 4.478, 6.967], [4.258, 5.858, 10.599], [6.687, 3.845, 10.693], [10.428, 2.86, 10.286], [1.863, 9.152, 7.122], [10.144, 7.732, 7.903], [6.03, 9.548, 5.411], [9.42, 3.087, 6.162], [0.948, 4.583, 7.116], [9.185, 1.55, 6.721], [3.348, 5.159, 8.299], [5.751, 6.454, 10.204], [7.209, 9.273, 7.747], [2.166, 7.961, 6.008], [6.717, 5.209, 9.858], [10.2, 8.673, 9.287], [7.815, 2.877, 10.155], [1.078, 0.036, 7.483], [4.611, 9.432, 7.591], [5.838, 8.989, 8.545], [5.655, 7.423, 8.934], [8.248, 6.062, 17.476], [8.331, 9.714, 17.38], [1.7, 4.302, 23.666], [10.487, 4.659, 15.445], [0.82, 8.927, 17.708], [4.139, 0.793, 23.716], [8.289, 4.614, 16.117], [6.267, 4.134, 16.33], [1.735, 2.555, 21.709], [9.549, 7.868, 15.644], [1.699, 0.802, 23.662], [6.952, 7.796, 23.667], [0.593, 0.75, 20.046], [5.577, 4.296, 22.193], [0.329, 4.299, 22.19], [8.245, 6.045, 23.29], [0.964, 4.198, 19.982], [7.335, 2.862, 19.696], [2.989, 0.382, 19.237], [1.646, 6.18, 19.654], [5.978, 2.613, 18.249], [4.142, 4.295, 23.717], [5.576, 0.794, 22.194], [9.39, 0.798, 23.718], [5.803, 4.414, 20.0], [1.737, 9.547, 21.708], [1.75, 6.536, 15.608], [9.393, 4.297, 23.716], [3.625, 1.172, 16.642], [0.424, 7.8, 20.101], [9.708, 2.55, 21.9], [2.652, 4.76, 13.559], [0.422, 6.144, 17.984], [8.243, 9.545, 23.292], [9.713, 9.55, 21.903], [4.46, 2.545, 21.903], [7.164, 9.623, 19.591], [5.535, 6.24, 18.168], [6.987, 6.047, 21.707], [9.711, 6.047, 21.897], [8.36, 4.491, 19.672], [4.774, 4.342, 17.965], [5.857, 7.89, 20.089], [1.512, 4.883, 16.828], [8.242, 2.547, 23.293], [4.462, 9.544, 21.9], [6.988, 9.541, 21.709], [6.952, 4.299, 23.663], [1.701, 7.796, 23.66], [4.674, 1.032, 18.363], [1.738, 6.044, 21.704], [9.598, 7.772, 17.639], [2.978, 7.815, 19.69], [4.462, 6.045, 21.9], [0.326, 0.8, 22.193], [5.746, 0.655, 20.11], [3.645, 2.827, 18.96], [8.301, 7.91, 19.289], [1.626, 9.451, 19.547], [1.776, 2.366, 19.527], [9.393, 7.795, 23.713], [8.153, 0.987, 19.248], [0.329, 7.796, 22.188], [5.58, 7.794, 22.193], [2.993, 6.044, 23.289], [2.992, 2.546, 23.292], [4.142, 7.794, 23.717], [7.18, 6.115, 19.462], [2.993, 9.543, 23.291], [6.985, 2.545, 21.71], [6.949, 0.796, 23.663], [2.197, 8.528, 15.944], [3.451, 4.236, 16.246], [8.266, 1.122, 17.357], [7.552, 2.364, 14.389], [4.551, 7.808, 18.646], [6.675, 9.528, 16.4], [6.086, 2.476, 15.442], [1.061, 5.506, 14.1], [8.694, 2.832, 17.103], [6.47, 0.901, 16.463], [5.197, 9.507, 12.372], [2.92, 5.353, 18.353], [3.364, 3.561, 14.565], [8.65, 7.989, 12.826], [0.141, 4.376, 12.357], [8.237, 7.535, 14.491], [3.559, 8.366, 17.198], [1.469, 0.522, 13.601], [3.216, 0.33, 13.283], [8.02, 5.814, 14.54], [5.728, 9.478, 18.066], [1.358, 2.42, 17.445]]}, "structure_after_r2SCAN": {"cell_angstrom": [10.5, 10.5, 29.0], "elements": "O O O Si O Si Si Si O O O O O O Si O Si Si O O O O O O Si O Si O O Si Si Si O Si O O O Si Si O O O O O O O O Si O O O Si O Si O O O O O O Si O Si O Si O Si O Si O Si O O O O O O O Hf O O O O O O Hf Hf Hf O Hf O Hf O O Hf O O O O O O O O O O Hf O O Hf O O O O Hf O Hf Hf O O O O Hf O Hf O O Hf O O O Hf Hf O O Hf Hf Hf Hf O Hf Hf O O Hf O Ga O Ga Ga Ga Ga O O O O Ge O O Ge O Ga O O O O", "tags": "101000111111111001111000110001010101111100111011101011100000001001110000112112112122122211111222121211211222112211112222212112211111212222212221111111111111111111111", "positions_angstrom": [[3.514, 8.372, 14.329], [4.009, 0.845, 5.878], [2.955, 8.377, 11.815], [4.506, 9.771, 5.993], [3.148, 3.468, 6.345], [2.521, 4.906, 6.942], [3.062, 4.946, 9.885], [9.156, 2.949, 9.307], [4.237, 0.94, 10.733], [9.36, 6.105, 10.886], [9.071, 2.157, 12.393], [1.113, 1.723, 12.344], [1.55, 5.475, 10.254], [1.477, -0.148, 15.488], [7.509, 2.363, 12.759], [4.399, 2.02, 8.238], [7.486, 9.611, 6.184], [4.147, 2.276, 9.833], [4.893, 2.426, 14.076], [2.923, 3.328, 10.114], [6.656, 1.132, 12.049], [7.993, 0.663, 6.043], [10.472, 0.589, 6.428], [8.596, 8.468, 5.77], [5.579, 0.141, 11.278], [6.764, 7.137, 11.261], [9.773, 7.464, 6.326], [3.448, 8.718, 5.282], [9.188, 4.302, 8.455], [3.793, 9.21, 12.98], [3.411, 1.947, 6.94], [8.372, 7.41, 11.271], [0.634, 7.739, 5.436], [0.345, 5.64, 11.305], [2.069, 1.305, 7.599], [6.811, 8.021, 14.93], [0.932, 6.661, 12.499], [2.179, 1.214, 16.103], [10.479, 2.674, 11.857], [6.943, 3.823, 12.252], [2.666, 6.396, 6.234], [0.243, 10.16, 8.823], [8.82, 8.522, 10.135], [5.335, 3.166, 10.35], [2.069, 2.152, 14.761], [9.349, 5.873, 6.253], [6.035, 9.882, 9.901], [1.359, 8.242, 11.924], [0.805, 8.144, 10.391], [8.902, 1.745, 8.321], [0.736, 9.296, 12.942], [9.834, 4.478, 6.967], [4.28, 5.818, 10.591], [6.704, 3.841, 10.657], [10.456, 2.832, 10.239], [1.863, 9.152, 7.122], [10.144, 7.732, 7.903], [6.03, 9.548, 5.411], [9.42, 3.087, 6.162], [0.948, 4.583, 7.116], [9.185, 1.55, 6.721], [3.348, 5.159, 8.299], [5.762, 6.424, 10.177], [7.209, 9.273, 7.747], [2.166, 7.961, 6.008], [6.71, 5.18, 9.778], [10.218, 8.66, 9.277], [7.845, 2.868, 10.163], [1.078, 0.036, 7.483], [4.611, 9.432, 7.591], [5.838, 8.989, 8.545], [5.655, 7.423, 8.934], [8.27, 5.689, 17.309], [8.344, 9.321, 17.287], [1.702, 3.932, 23.479], [10.527, 4.293, 15.275], [0.826, 8.556, 17.532], [4.141, 0.423, 23.529], [8.305, 4.218, 15.902], [6.274, 3.858, 16.259], [1.737, 2.186, 21.523], [9.591, 7.553, 15.534], [1.701, 0.432, 23.476], [6.953, 7.427, 23.48], [0.568, 0.386, 19.862], [5.578, 3.926, 22.006], [0.33, 3.929, 22.004], [8.246, 5.676, 23.104], [0.93, 3.834, 19.82], [7.326, 2.485, 19.477], [2.928, 0.024, 19.053], [1.64, 5.806, 19.472], [5.959, 2.186, 18.009], [4.143, 3.925, 23.53], [5.578, 0.425, 22.007], [9.391, 0.428, 23.532], [5.799, 4.02, 19.79], [1.739, 9.177, 21.522], [1.773, 6.217, 15.423], [9.394, 3.927, 23.53], [3.72, 0.904, 16.468], [0.4, 7.428, 19.904], [9.71, 2.18, 21.714], [2.708, 4.448, 13.388], [0.449, 5.77, 17.8], [8.245, 9.175, 23.105], [9.715, 9.18, 21.716], [4.462, 2.175, 21.716], [7.167, 9.255, 19.4], [5.512, 5.884, 18.006], [6.988, 5.678, 21.521], [9.713, 5.678, 21.71], [8.341, 4.119, 19.515], [4.771, 3.981, 17.818], [5.824, 7.558, 19.891], [1.534, 4.524, 16.642], [8.244, 2.177, 23.107], [4.463, 9.174, 21.714], [6.989, 9.172, 21.523], [6.953, 3.929, 23.477], [1.703, 7.426, 23.473], [4.624, 0.66, 18.267], [1.739, 5.674, 21.518], [9.596, 7.378, 17.522], [2.957, 7.449, 19.513], [4.463, 5.675, 21.714], [0.327, 0.431, 22.006], [5.746, 0.295, 19.944], [3.638, 2.452, 18.861], [8.282, 7.525, 19.162], [1.593, 9.078, 19.363], [1.749, 2.016, 19.366], [9.395, 7.425, 23.526], [8.15, 0.61, 19.098], [0.33, 7.426, 22.002], [5.581, 7.424, 22.007], [2.994, 5.674, 23.102], [2.993, 2.177, 23.105], [4.143, 7.424, 23.53], [7.191, 5.741, 19.265], [2.994, 9.174, 23.104], [6.987, 2.176, 21.524], [6.95, 0.426, 23.477], [2.178, 8.218, 15.786], [3.481, 3.906, 16.071], [8.334, 0.749, 17.207], [7.627, 2.496, 14.376], [4.53, 7.438, 18.47], [6.711, 9.19, 16.24], [6.118, 2.179, 15.404], [1.108, 5.198, 13.935], [8.702, 2.496, 17.064], [6.74, 0.544, 16.093], [5.268, 9.45, 12.344], [2.919, 4.959, 18.202], [3.443, 3.26, 14.388], [8.715, 7.829, 12.793], [0.196, 4.311, 12.297], [8.278, 7.22, 14.397], [3.541, 8.041, 17.042], [1.517, 0.403, 13.502], [3.263, 0.193, 13.215], [8.12, 5.499, 14.377], [5.726, 9.205, 17.863], [1.419, 2.143, 17.263]]}, "run_times": ["melt and quench of 2 cells with the learned potential PET-MAD, 64 runs (165 atoms): 2,608 to 5,691 s each on 4 vCPUs (AMD EPYC, Intel Xeon).", "r²SCAN relaxation, 128 runs (165 atoms): 103 to 816 s each on 16 vCPUs (AMD EPYC, Intel Xeon).", "HSE06 single point, 4 runs (165 atoms): 396 to 759 s each on 16 vCPUs (AMD EPYC)."]}